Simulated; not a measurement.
{"fragment": "Al(C2H5)2Cp", "formula": "AlC9H15", "abbreviations": {"Cp": "cyclopentadienyl, C5H5"}, "face": "CoAl(110)", "about": "Part of a network of reactions for the thermal atomic layer deposition of CoAl on itself. The slab was cut from the crystal at rev-vdW-DF2's lattice (a = 2.839 Å), and is 6.2 Å thick, with its lowest 50% of atoms held and Al and Co outermost. It's the face that NiAl and RhAl have lowest in rev-vdW-DF2, and its surface energy is 5% above that of CoAl's own lowest, (210), at the middle of the film's range of chemical potentials. In rev-vdW-DF2's tests of this slab with Cl, CO and an adatom, a finer k-mesh than the energies' moved an energy of adsorption by up to 0.02 eV (0.8%), a wider cell (where the site was the same) by 0.006 eV (0.3%), and more held layers by 0.04 eV (1.9%), where the percentages are of those energies' mean size. The clean slab has no moment in rev-vdW-DF2, but r²SCAN+rVV10 has a magnetic state that is 41 meV an atom lower, which isn't used.", "method": "Plane-wave PAW DFT. rev-vdW-DF2 made the structures and vibrations, from starts that learned potentials proposed, and r²SCAN+rVV10, optB88-vdW and RPBE are single points on those structures. optB88-vdW is close kin to rev-vdW-DF2, so their agreement shows little, and RPBE has no dispersion, so it binds large fragments too weakly. A star marks what is adsorbed. Each fragment is alone in its cell on a clean face, where a film that grows is crowded and rough. Energies are electronic, with no zero-point energy unless they say so. The slab is Al56Co56, with its lowest 56 atoms held, in a cell of 1.60 nm² by 25 Å, with a dipole correction. Its k-mesh is 2×2 shifted for structures and 2×2 shifted for energies, which are extrapolated from a Gaussian smearing of 0.2 eV. Each energy had a search for lower electronic states. rev-vdW-DF2's also tested for a magnet, and the other methods have spin only where it found one. Free molecules and solids were relaxed in rev-vdW-DF2 too, in cells and meshes of their own, and each method has one cutoff for them and the slab. Atoms count as bonded within 1.22 times the sum of their covalent radii plus 0.1 Å, and hollows of different stacking aren't told apart. Wavenumbers are with the slab held still, so by the reduced mass the stretch of a bond to one of its atoms is too low, by up to about half where that atom is much the lighter.", "search": "The learned potential PET-MAD relaxed 112 starts, which were made by docking it at random sites. It then tried 96 changes to the lowest. Another learned potential relaxed 144 more starts. DFT relaxed 4 of the proposed structures.", "known_errors": ["Against 9 binding energies of H, O and small molecules on Ru, Rh and Ir, derived from measurements, the mean absolute error was 0.33 eV (29% of the mean size) in rev-vdW-DF2, 0.49 (43%) in r²SCAN+rVV10, 0.33 (29%) in optB88-vdW and 0.29 (25%) in RPBE. In rev-vdW-DF2, all of them were too strong. RPBE's error is mostly that of NH₃ and two alkanes, which it binds too weakly or not at all. In rev-vdW-DF2, 7 differences between them of over 0.2 eV (0.61 on average) were 25% off, and 100% had the right sign. So rev-vdW-DF2 missed our pass mark (0.2 eV and 25%, with differences under 50% off and 85% right in sign). Trends between faces are barely tested. No measured case had a halogen, a precursor or a large ligand, or was on Mo or a compound.", "In all 26 whole reactions that were checked against tabulated enthalpies (of metal halides, carbonyls and RuO₄), all four methods put the way from the gaseous precursor to the film too far uphill, by a mean 1.6 to 1.9 eV a molecule (47% to 57% of the mean size). Their spread doesn't show this error, and how it's shared among the steps is unknown.", "A random 75 early fragments were searched again, about three times as hard and from another seed. In rev-vdW-DF2 that found a state over 0.1 eV lower (3% of a mean formation energy) in 6 of them, by at most 0.8 eV. The larger ones among them had had about 50 to 65 starts on PET-MAD, where later ones have 112."], "first_starts_that_became_something_else_on_PET-MAD": {"Al(C2H5)2* + (Cp)*": 9, "Al(C2H5)(Cp)* + C2H5*": 3, "Al(cyclo[CH(CH3)CHCHCHCHCH])(C2H5)* + H*": 1}, "adsorption_energy_eV": {"reaction": "Al(C2H5)2Cp(g) → Al(C2H5)2(Cp)*", "rev-vdW-DF2": -3.08, "r²SCAN+rVV10": -3.6, "optB88-vdW": -2.81, "RPBE": -0.88, "range": "2.72 eV, 105% of their mean size (0.79 eV without RPBE)", "signs": "agree"}, "formation_energy_eV": {"reaction": "Al(solid) + 9 CH4(g) → Al(C2H5)2(Cp)* + 10.5 H2(g)", "rev-vdW-DF2": 5.55, "r²SCAN+rVV10": 6.06, "optB88-vdW": 5.61, "RPBE": 8.86, "range": "3.31 eV, 51% of their mean size (0.51 eV without RPBE)", "signs": "agree"}, "desorption": {"about": "Whole, by detailed balance with an ideal gas, assuming that every collision sticks with no barrier, on 15 sites a nm². It may react sooner. The adsorbate's atoms vibrate harmonically on a rigid slab, with imaginary modes and those under 50 cm⁻¹ raised to that, which understates the entropy of what is loosely bound.", "°C": [200, 300, 400], "rev-vdW-DF2_zero_point_change_on_adsorbing_eV": -0.03, "free_energy_of_adsorption_at_10_Pa_eV": {"rev-vdW-DF2": [-1.47, -1.13, -0.79], "r²SCAN+rVV10": [-2.0, -1.65, -1.32], "optB88-vdW": [-1.2, -0.86, -0.52]}, "log10_rate_constant_per_s": {"rev-vdW-DF2": [-11.8, -6.1, -2.1], "r²SCAN+rVV10": [-17.4, -10.8, -6.1], "optB88-vdW": [-8.9, -3.7, -0.1], "range": [8.5, 7.1, 6.0]}, "unbound_at_this_structure_or_too_weakly_bound_for_a_rate_in": ["RPBE"]}, "in_rev-vdW-DF2": {"bonded": "Al to 2 Al and 2 Co; C to 1 Co (×3); C to 1 Al; C to 1 Al and 1 Co (×2)", "bonds_to_the_slab_Å": {"Al1–Co(s)": [2.42, 2.48], "Al1–Al(s)": [2.57, 3.0], "C2–Co(s)": [2.17], "C16–Co(s)": [2.07], "C18–Al(s)": [2.24], "C20–Co(s)": [2.06], "C22–Co(s)": [2.09], "C22–Al(s)": [2.45], "C24–Co(s)": [2.08], "C24–Al(s)": [2.46]}, "own_bonds_Å": {"Al1–C2": 2.26, "C2–C5": 1.54, "Al1–C9": 1.99, "C9–C12": 1.53, "Al1–C18": 2.19, "C16–C18": 1.52, "C18–C20": 1.51, "C20–C22": 1.45, "C16–C24": 1.45, "C22–C24": 1.5}, "bader_charge_e": -0.65, "bader_charges_e": {"Al1": 2.01, "C2": -0.45, "C5": 0.01, "C9": -0.64, "C12": 0.03, "C16": -0.19, "C18": -0.7, "C20": -0.19, "C22": -0.26, "C24": -0.26}, "work_function_eV": {"clean": 5.01, "with_it": 4.37}, "d_band_centre_of_the_bonded_atoms_when_clean_eV": -0.72, "largest_move_of_a_slab_atom_Å": 0.24, "wavenumbers_cm-1": "61 67 79 105 130 141 162 167 183 207 208 226 245 258 275 300 330 355 369 395 511 543 563 574 602 724 735 830 835 850 884 902 913 916 934 940 950 953 970 975 986 1030 1032 1144 1165 1167 1186 1207 1211 1242 1293 1313 1360 1368 1395 1400 1417 1435 1442 1459 2762 2860 2861 2895 2909 2918 2940 2949 2964 2984 2989 3025 3029 3037 3043", "poses_and_their_eV_above_it_on_the_structures_mesh": [["Al to 2 Al and 2 Co; C to 1 Co (×3); C to 1 Al; C to 1 Al and 1 Co (×2)", 0.0], ["Al to 2 Al and 2 Co; C to 1 Co (×3); C to 1 Al; C to 1 Al and 1 Co (×2)", 0.16], ["Al to 2 Al and 2 Co; C to 1 Co (×3); C to 1 Al; C to 1 Al and 1 Co (×2)", 0.18]], "structure_Å": "Al1 0.00 0.00 1.84; C2 1.56 1.60 2.14; H3 2.64 1.84 2.03; H4 1.64 0.75 2.86; C5 0.90 2.77 2.88; H6 -0.20 2.71 2.90; H7 1.25 2.83 3.92; H8 1.14 3.74 2.41; C9 -1.12 0.09 3.48; H10 -1.79 0.96 3.39; H11 -1.79 -0.79 3.39; C12 -0.42 0.08 4.85; H13 0.21 -0.81 4.99; H14 0.22 0.96 4.99; H15 -1.15 0.09 5.68; C16 2.86 -1.69 1.87; H17 3.48 -0.94 2.38; C18 1.37 -1.68 2.14; H19 1.20 -1.45 3.22; C20 0.94 -3.11 1.88; H21 0.05 -3.48 2.38; C22 2.12 -3.95 1.80; H23 2.16 -4.93 2.30; C24 3.32 -3.06 1.81; H25 4.24 -3.39 2.31; Al(s) -1.19 1.99 -0.06; Al(s) 1.15 -1.29 -0.05; Co(s) 1.17 1.24 0.04; Co(s) -1.19 -0.47 -0.21; Co(s) 3.47 -2.14 -0.06; Co(s) 1.19 -3.77 -0.06; Al(s) 3.53 -4.63 -0.09"}, "notes_on_the_results": {"doubts": ["It has a ring that lies on the slab, and holds its Al by only one carbon, so it's well on the way to splitting."]}, "run_times": ["a search for a fragment's poses with the learned potential PET-MAD (137 atoms): 1,736 s on 16 vCPUs (AMD EPYC).", "relaxations with a learned potential, and not DFT (137 atoms): 43 s on one shared H100.", "rev-vdW-DF2 relaxation of a slab, 5 runs (112 to 137 atoms): 90 to 720 s each on 16 vCPUs (AMD EPYC).", "rev-vdW-DF2 single point on a slab, with a search for lower electronic states, 3 runs (112 to 137 atoms): 39 to 1,183 s each on 16 vCPUs (AMD EPYC).", "r²SCAN+rVV10 single point on a slab, with a search for lower electronic states, 2 runs (112 to 137 atoms): 229 to 329 s each on 16 vCPUs (AMD EPYC).", "optB88-vdW single point on a slab, with a search for lower electronic states, 2 runs (112 to 137 atoms): 59 to 69 s each on 16 vCPUs (AMD EPYC).", "RPBE single point on a slab, with a search for lower electronic states, 2 runs (112 to 137 atoms): 37 to 56 s each on 16 vCPUs (AMD EPYC).", "rev-vdW-DF2 force constants of an adsorbate by finite differences in the DFT code, 5 runs (137 atoms): 856 to 1,297 s each on 16 vCPUs (AMD EPYC, Intel Xeon)."]}